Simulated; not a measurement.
{"formula": "LiMgBi", "space_group": "F-43m", "property": "refractive index and optical absorption", "method": {"name": "r²SCAN+rVV10 by independent particles, moved to HSE06's gap, without excitons, local fields, phonons or spin–orbit coupling", "program": "dft", "known_error": "In our test on PbTe, whose gap spin–orbit coupling nearly closes, this method falsely made it a solar cell of 28% efficiency."}, "notes": ["The onsets share the error of HSE06's gap. In our tests on 56 compounds of Tl, Pb or Bi, HSE06 without spin–orbit coupling missed the measured gap by 0.5 eV on average, and was usually too wide.", "The remaining notes are on the crystal's structure and ground state.", "The ground state's two gaps alone don't show whether spin–orbit coupling has inverted the bands.", "Without spin–orbit coupling, the gap in r²SCAN+rVV10 of a compound of Pb, Bi or Po can be far wider than the real one, as it is in PbTe and Bi₂Te₃.", "With spin–orbit coupling a gap in r²SCAN+rVV10 is usually too narrow, unless the bands are inverted, so it needn't be nearer the real one than the gap without."], "caution": "Some of these results are doubtful; see the notes after them.", "values": {"refractive_index_at_long_wavelengths": 3.17, "electronic_permittivity": 10.1, "refractive_index_at_589_nm": 3.8, "abbe_number": null, "onset_of_direct_absorption_at_1_per_μm_eV": 1.19, "onset_above_band_gap_eV": 0.07, "onset_of_direct_absorption_at_10_per_μm_eV": 2.26, "direct_absorption_at_589_nm_per_μm": 7.0, "efficiency_of_an_ideal_solar_cell_0.5_μm_thick_by_direct_absorption_percent": 30.0}, "structure": {"cell": {"a": 6.751}, "sites": [["Li", "4a", 0, 0, 0], ["Mg", "4b", 0.5, 0.5, 0.5], ["Bi", "4c", 0.25, 0.25, 0.25]], "relaxed_in": "r²SCAN+rVV10", "starting_structure": "a calculated one from the Materials Project"}, "ground_state": {"method": "r²SCAN+rVV10", "program": "dft", "energy_above_hull_meV_per_atom": 0, "magnetic_order": "none"}, "notes_on_the_results": {"notes": ["Spin–orbit coupling takes much of HSE06's gap, so this spectrum, which lacks it, may be far from the real one.", "Every transition is moved up by 0.02 eV, which makes the least direct gap 1.12 eV, as in HSE06. That is also its band gap.", "The transition across r²SCAN+rVV10's least direct gap, at Γ, is allowed: its Kane energy 2|p|²/m is 14.79 eV, as a mean over polarisations. That is summed over the 3 transitions within about 0.03 eV of the lowest.", "Up to 8 eV, the mean ε₂, smoothed, has peaks of 33 at 3.7 eV and 17 at 4.5 eV.", "Light of 589 nm lies above the direct gap, so the index there is the real part of a complex one, which we haven't tested and which can change fast with the wavelength. The index rises by 0.5631 from 656 to 486 nm, for an Abbe number of 5.0, which doesn't count, since the crystal absorbs at or near those wavelengths.", "Sunlight (AM1.5G) offers 43.8 mA/cm² above the band gap of 1.12 eV, of which a film 500 nm thick on a mirror, with no reflection at its front, absorbs 39.5. With only the radiative loss of a perfect absorber with that gap, a film's efficiency would be 30.0%.", "Spin–orbit coupling, which is left out, narrows the least direct gap by 0.64 eV, and may move the onsets by as much. The absorption at 589 nm could then be much stronger. A solar cell's efficiency could be far from this one.", "Spin–orbit coupling may invert these bands, which would make this spectrum's edge false."]}, "run_times": {"this_property": ["HSE06 single point with band energies (3 atoms, 6×6×6 k-mesh, bands at 1 k-point): 10 s on 16 vCPUs (AMD EPYC).", "r²SCAN+rVV10 single point with independent-particle optics, 2 runs (3 atoms, 6×6×6 k-mesh): 5 s (1 k-point for the optics, 6 empty bands) and 8 s (15 empty bands) on 4 vCPUs (AMD EPYC).", "Together these used 3.5 vCPU-minutes."]}}